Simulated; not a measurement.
{"formula": "K2CuBr2Cl2", "space_group": "Fmmm", "property": "relaxed structure and formation energy", "method": {"name": "r²SCAN+rVV10", "program": "dft"}, "notes": ["A learned potential took the relaxation's first steps, and DFT finished it. No distortion of lower symmetry was looked for, except any that an order of spins or orbitals brings, so the crystal may be unstable against one.", "The hull is built from a list of measured and predicted phases of these elements, in the same method. Most of those were relaxed by a learned potential and then loosely by DFT, which in a few left the potential's cell as it was.", "In our tests the cohesive energies of 22 transition metals missed by 0.4 eV per atom on average, and a compound carries its elements' errors in proportion.", "The formation energy is relative to bcc K, fcc Cu, solid Br₂ and Cl₂ molecules.", "Our list of phases has no other structure of this formula, so none was compared.", "Its gap is called direct or indirect in the zone of the magnetic cell, which is twice as large as the crystal's primitive cell and folds its bands.", "Without a U, the gap in r²SCAN+rVV10 of a compound with moments on an open d shell can be several times too narrow.", "r²SCAN+rVV10 can choose the wrong magnetic order, or give one to a crystal that really has none."], "caution": "Some of these results are doubtful; see the notes after them.", "structure": {"cell": {"a": 8.188, "b": 9.472, "c": 10.746}, "sites": [["K", "8f", 0.25, 0.25, 0.25], ["Cu", "4a", 0, 0, 0], ["Br", "8h", 0, 0.2589, 0], ["Cl", "8i", 0, 0, 0.2095]], "relaxed_in": "r²SCAN+rVV10", "before_relaxation": {"source": "a calculated one from the Alexandria database", "space_group": "Fmmm", "cell": {"a": 8.517, "b": 9.91, "c": 10.904}, "sites": [["K", "8f", 0.25, 0.25, 0.25], ["Cu", "4a", 0, 0, 0], ["Br", "8h", 0, 0.249, 0], ["Cl", "8i", 0, 0, 0.2084]]}}, "values": {"formation_energy_eV_per_atom": -1.477, "energy_above_hull_meV_per_atom": 17, "cohesive_energy_eV_per_atom": 3.13, "band_gap_eV": 0.98, "gap_is_direct": false, "least_direct_gap_eV": 1.14, "density_g_per_cm3": 2.97, "volume_Å3_per_atom": 29.76, "magnetic_order": "antiferromagnetic", "kind_of_order_is_decided_in_this_method": true, "net_moment_μB_per_formula_unit": 0.0, "dimensions_of_bonding": 3, "is_polar": false, "nearest_neighbours_Å": {"Cu–Cl": 2.25, "Cu–Br": 2.45, "K–Cl": 3.16}, "neighbours": {"K": "4 Cl at 3.16 Å and 4 Br at 3.38 Å [distorted KCl₄Br₄ cube]", "Cu": "2 Cl at 2.25 Å and 2 Br at 2.45 Å [CuCl₂Br₂ square]", "Br": "1 Cu at 2.45 Å and 4 K at 3.38 Å", "Cl": "1 Cu at 2.25 Å and 4 K at 3.16 Å"}, "lowest_mixture_of_other_formulas": [{"formula": "KCuCl3", "space_group": "P2_1/c", "share_of_atoms": 0.476, "formation_energy_eV_per_atom": -1.425, "structure_is_from": "the Materials Project"}, {"formula": "KBr", "space_group": "Fm-3m", "share_of_atoms": 0.286, "formation_energy_eV_per_atom": -1.979, "structure_is_from": "the Materials Project"}, {"formula": "KCuBr3", "space_group": "P2_1/c", "share_of_atoms": 0.238, "formation_energy_eV_per_atom": -1.048, "structure_is_by_analogy": true}], "energy_above_that_mixture_meV_per_atom": 17}, "notes_on_the_results": {"notes": ["A non-collinear magnetic order, of which none was calculated, is likely to be lower."], "on_the_method": {"known_error": "On compounds with a large volume per atom in our tests, it missed measured formation enthalpies by 0.06 eV per atom and volumes by 1.7% on average. Its competing phases and elements may have used any of our builds. Put on one zero, their energies agreed within 0.13 meV per atom in nine of ten, but about one magnetic run in fifty ended in another state."}}, "run_times": {"relaxation_and_ground_state": ["The learned potential PET-MAD, first guess at the structure, which DFT may not use (7 atoms): 16 s on 4 vCPUs (AMD EPYC).", "r²SCAN+rVV10 single point, 7 runs: from 6 s (7 atoms, 4×4×4 k-mesh, light settings) to 41 s (7 atoms, 6×6×6 k-mesh, spin-polarised) on 4 vCPUs (Intel Xeon), summing to 1.9 min.", "r²SCAN+rVV10 single point, 2 runs (14 atoms, spin-polarised): 7 s (32 k-points, light settings) and 8 s (108 k-points) on 16 vCPUs (AMD EPYC).", "r²SCAN+rVV10 relaxation (7 atoms, 105 k-points, spin-polarised, 6 steps): 8 s on 16 vCPUs (AMD EPYC).", "r²SCAN+rVV10 single point with band energies, 3 runs (14 atoms, 108 k-points, spin-polarised): from 8 s (bands at 10 k-points) to 15 s (bands at 80 k-points) on 16 vCPUs (AMD EPYC), summing to 36 s.", "Together these used 24 vCPU-minutes."]}}